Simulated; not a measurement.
{"formula": "TiTe2", "space_group": "R-3m", "property": "electron–phonon coupling and superconductivity", "method": {"name": "Harmonic phonons and their coupling to the electrons by linear response in r²SCAN, without spin–orbit coupling, and then the isotropic Eliashberg equations, with an assumed μ* of 0.13, the conventional value (arXiv:cond-mat/9604124), which we take at the phonons' root mean square energy", "program": "dft", "known_error": "In our tests on 39 superconductors it gave 0.3 to 5.5 times the measured transition temperature, and typically 1.3 times, on 20 its λ was typically 1.5 times the value inferred from experiment, and a few metals that hardly superconduct, or don't, got transitions of up to 12 K."}, "notes": ["The mesh of phonons stands for a supercell 11 Å wide. The electrons' smearing of 0.4 eV, with which the phonons were calculated, can hide a weak charge-density wave. For the sums over the Fermi surface, the phonons and their coupling were interpolated onto a much denser mesh.", "The anisotropic transition temperature is from equations that let the gap vary over the Fermi surface, and follow the density of states away from the Fermi level.", "A transition temperature of zero means that none was found down to 0.1 K."], "caution": "Some of these results are doubtful; see the notes after them.", "values": {"electron_phonon_coupling_lambda": 0.34, "lambda_by_the_element_that_moves": {"Ti": 0.13, "Te": 0.21}, "three_lowest_branches_share_of_lambda_percent": 26, "most_strongly_coupled_share_of_the_zone_that_gives_half_of_lambda_percent": 13, "superconducting_temperature_K": 0.0, "superconducting_temperature_at_other_mu_star_K": {"0.10": 0.19, "0.16": 0}, "superconducting_temperature_anisotropic_K": 0.23, "sommerfeld_coefficient_with_phonon_enhancement_mJ_per_K2_per_mol_of_formula_units": 4.3, "states_of_both_spins_at_fermi_level_per_eV_per_atom": 0.45, "plasma_energy_eV": 2.4, "root_mean_square_fermi_speed_1e6_m_per_s": 0.39, "coupling_weighted_logarithmic_mean_phonon_energy_meV": 13, "coupling_weighted_root_mean_square_phonon_energy_meV": 16, "lambda_times_mean_square_phonon_energy_meV2": 84, "phonon_energy_below_which_half_of_lambda_lies_meV": 14, "highest_phonon_energy_meV": 34}, "structure": {"cell": {"a": 3.766, "c": 20.709}, "sites": [["Ti", "3a", 0, 0, 0], ["Te", "6c", 0, 0, 0.2507]], "relaxed_in": "r²SCAN+rVV10", "starting_structure": "a calculated one from the Alexandria database"}, "ground_state": {"method": "r²SCAN+rVV10", "program": "dft", "energy_above_hull_meV_per_atom": 12, "magnetic_order": "none"}, "notes_on_the_results": {"notes": ["The values aren't for the structure given, but for the one to which it relaxes again in r²SCAN without dispersion forces, where its volume is 4.9% larger and its cell's proportions change by 3%.", "The density of states is averaged over much less than 0.1 eV, and a mean over that range differs from it.", "With an eighth of the points on the mesh for the Fermi surface, λ comes out 3% higher. The density of states on the mesh for the Fermi surface is 4% above the converged one, so λ is probably about as much too high. The figure that is given for the states at the Fermi level is the converged one, and not the mesh's. The phonons' own mesh wasn't refined. At q = (0, 0, 1.5) and q = (0.5, 0, 0.5) in the reciprocal axes of the cell that is given, where a distortion would double the primitive cell, the phonons are merely interpolated, so an instability there could be missed.", "The remaining notes are on the crystal's structure and ground state.", "The crystal's relaxation began in space group C2/m with 3 atoms in the primitive cell, and ended within 0.03 Å of the higher symmetry of space group R-3m.", "The crystal lies 12 meV per atom above another structure of this formula, in space group P-3m1."]}, "run_times": {"this_property": ["r²SCAN single point (3 atoms, 108 k-points): 4 s on 4 vCPUs (Intel Xeon).", "r²SCAN relaxation (3 atoms, 500 k-points, 6 steps): 17 s on 4 vCPUs (Intel Xeon).", "r²SCAN relaxation (3 atoms, 2,916 k-points, 4 steps): 18 s on 16 vCPUs (Intel Xeon).", "r²SCAN DFPT electron–phonon coupling with its ground state, Boltzmann resistivity and Eliashberg equations (3 atoms, 432 k-points, 16-point q-mesh, 8,192-point fine k- and q-mesh): 19 min on 16 vCPUs (Intel Xeon).", "Together these used 5.3 vCPU-hours."]}}